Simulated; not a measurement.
{"film": "amorphous In–Ga oxide (In:Ga = 3:1)", "defect": "an oxygen vacancy", "series": "Oxygen vacancies in amorphous In–Ga oxide (In:Ga = 3:1), from site to site", "method": "Plane-wave PAW DFT in our DFT code, at the one k-point (¼, ¼, ¼) and at the film's own fixed lattice. r²SCAN found the structures, with the middle of a smooth cutoff at 330 eV in the searches and then at 540 eV. HSE06, DD-PBE0 and HISS are single points at those structures, at 510 eV. DD-PBE0 has 1/ε∞ = 0.255 of exact exchange, by the film's calculated ε∞, and HISS is a double range-separated hybrid. An even number of electrons was relaxed without spin, and then tested for a lower magnetic state in r²SCAN, but in the hybrids only at saddles with a narrow gap. \"HSE06, relaxed\" is no single point, but has each structure converged again in HSE06. At each charge DFT relaxed starting structures about the site, and for a full shell that stayed there a learned potential proposed more. The lowest form at the site was taken, which needn't be the lowest in the cell. Where hops were searched, it then settled, step by step, into any lower minimum that it reaches with its electrons kept, either over less than 0.2 eV or, if that minimum is no hop away, by a way no higher than its lowest hop. Values are for the settled form unless they say otherwise. A vacancy lies at that O site of the perfect film which is left over when all O are matched to those by the least movement, so it can move while trapped electrons stay on some of the same metals. An ionised one often settles at another site, and its main level then includes that move. Annealing, which wasn't done, would let an ionised one find lower sites and the glass close up further about it, and so raise its levels. A formation energy has the Fermi level at the conduction edge, counts O from ½O₂ and H from ½H₂ at rest, and has Kumagai and Oba's correction for a charge's images. A level (q/q′) is the Fermi level at which those charges tie. Levels are counted from the same method's conduction edge in the perfect cell, with its atoms at rest, so a negative one is in the gap and a positive one in the band. That edge is at Γ, from a 2×2×2 mesh. Electrons that spread over more than a quarter of the atoms are the band's, and give no value. Atoms' shares and charges, lengths and harmonic wavenumbers are r²SCAN's. A free energy adds the ideal gas and three modes for each atom that comes or goes, and no other change in the film's vibrations or edges. To see whether the glass itself had relaxed, each full shell's form was undone, with any missing O put back in the best of up to 25 holes. A form one hop away wasn't, and may include such a gain. It's the end of one of the lowest few hops, and others may end lower. In, Ga and Zn count as bonded to O within 2.65, 2.35 and 2.5 Å, and to H within 2.45, 2.2 and 2.25. A bond to O is broken or made if it passes that by 0.15 Å on both sides. Coordinates are in Å from the O, the vacant site, the H or the middle of two H.", "film's_making": "The film is modelled by 8 cubic, periodic and stoichiometric cells of 180 atoms, with no surface and no hydrogen of their own. A learned potential cooled each from a melt, at 10 K/ps from 1,900 to 700 K, at no pressure. r²SCAN relaxed the cells to zero pressure, though a cube keeps a shear stress of about 1 GPa, and aged them: it put a vacancy (neutral, and +2) or a proton at each O, or a hydride beside each metal atom, relaxed, undid that and relaxed again, and kept any form that was over 0.04 eV lower with no O–O or metal–metal bond. A wider search can still find lower ones. A sputtered or ALD film isn't made so, and its structure may differ.", "known_errors": "At 34 sites r²SCAN's search was repeated with twice the effort and another seed. Of their 60 forms, 49 kept their energy within 0.05 eV. Seven came out lower, by up to 0.4 eV (about 30% of r²SCAN's gap), and four higher, by up to 0.75. Forms in five compositions were relaxed again in cells eight times as large, in r²SCAN at the lower cutoff and with no new search. Some bare vacancies then gave their electrons to the band, and fell by 0.4 to 1.5 eV (30% of r²SCAN's gap or more), so the small cell can hold forms that a film wouldn't. They were all three neutral ones whose filled level lay within 0.3 eV of the conduction edge, three of 13 from there to 0.7, and seven of nine at +1 within 0.6, but none of 13 deeper forms. With electrons kept at the defect, 39 levels moved by 0.05 eV (root mean square; 4% of that gap), and 81 formation energies by 0.06, but 20 others, in which more than five atoms move over 0.5 Å, by 0.18 (15%). At the same structures, 16 r²SCAN levels differed in VASP by 0.04 eV, and 40 formation energies by 0.07 (root mean squares; 3 and 5% of the gap). From each method's conduction edge, 29 levels lay on average 0.57 eV higher in r²SCAN than in the RPA with G₀W₀'s edge, and 0.40 higher in HSE06 (19 and 14% of G₀W₀'s gap). DD-PBE0's and HISS's differed from the RPA's by 2 and 5% of it (root mean squares), though their gaps are 17% wider. Where the ionised vacancy barely stays at its site, how far it settles depends on the search. ", "lab_check": "We found no measured thermodynamic level or formation energy of this defect in an amorphous film, so those and their trends with composition are unchecked. In crystalline ZnO, each method makes the vacancy deep, with no stable +1 charge, as is observed. Its filled level's depth there was 32% (1.0 eV) less than its absorption peak's energy in HSE06, which misses our bar of 0.8 eV, and 9 to 11% less in DD-PBE0 and HISS. With no bar set, 53 neutral vacancies' filled levels in amorphous InGaZnO₄ were compared with the mean optical depths of states in two sorts of transistor, which were put down to vacancies only by comparison with DFT. On average HSE06's were 17 and 31% too shallow, DD-PBE0's 36 and 13% too deep, and HISS's within 15%. HSE06's gap of amorphous InGaZnO₄ is 21% under measured ones, and DD-PBE0's and HISS's are 8 to 9% over.", "cell": {"atoms": "In54 Ga18 O108", "side_Å": 13.36, "film's_density_g/cm³": 6.51}, "site": "cell 2, site 144 (In3Ga), an O that was chosen at random, apart from its cell's others", "that_O_in_the_perfect_film": {"its_metals_(and_how_many_O_each_has)": "Ga at 1.91 Å (4 O), In at 2.20 Å (6 O), In at 2.21 Å (6 O), In at 2.33 Å (6 O)", "Bader_charge_e": -1.32, "electron's_potential_energy_over_the_mean_at_O_eV": -0.38, "atoms_within_3.5_Å_xyz": "O 0.00 0.00 0.00; Ga 1.25 0.94 -1.11; In -1.27 -1.71 -0.56; In 1.64 -1.25 0.80; In -0.84 2.04 0.77; O 2.73 0.41 -0.12; O 0.89 2.65 -0.59; O 0.25 -2.78 0.86; O -1.66 2.14 -1.16; O -2.28 -1.53 1.53; O 1.14 0.65 -2.86; O 2.23 -1.84 -1.35; O 0.41 2.03 2.43; O -2.95 -0.51 -1.21; O 0.67 -0.93 3.07; O -0.69 -2.08 -2.63"}, "cell's_gap_eV": {"r²SCAN": 1.31, "HSE06": 2.28, "DD-PBE0": 3.02, "HISS": 3.21, "HSE06, relaxed": 2.39}, "calculated_static_permittivity_in_the_correction": 15.0, "charges": [{"charge": "+2", "starting_structures": "29, of which 2 went to another place or bonding", "film's_change": {"furthest_move": "In by 1.24 Å", "move_over_0.5_Å": "6 In, 4 Ga and 13 O", "bonds_broken": "11 In–O and 2 Ga–O", "bonds_made": "10 In–O and 3 Ga–O"}, "atoms_within_3.5_Å_xyz": "In 1.88 -1.32 0.64; O 0.11 -2.27 0.77; In -1.40 -1.88 -0.56; O 2.40 0.62 0.02; In -0.85 2.37 0.87; O -1.41 2.00 -1.11; O 1.22 0.76 -2.64; Ga 2.04 1.78 -1.38; O 0.99 3.00 -0.47; O -2.93 -0.57 -1.20; O -2.39 -1.51 1.57; O 0.32 2.09 2.50; O -0.66 -2.02 -2.57; O 0.72 -0.92 3.20; O 2.55 -1.85 -1.32; Ga -2.63 1.03 -2.06", "formation_energy_eV": {"r²SCAN": 2.73, "HSE06": 2.9, "DD-PBE0": 3.58, "HISS": 4.13, "HSE06, relaxed": 3.06}, "of_which_the_images'_correction_in_r²SCAN_eV": 0.15, "a_lower_form_one_hop_away": {"hop": "the vacancy moves", "barrier_in_r²SCAN_eV": 0.95, "formation_energy_eV": {"r²SCAN": 1.93, "HSE06": 2.11, "DD-PBE0": 2.78, "HISS": 3.32, "HSE06, relaxed": 2.2}}}, {"charge": "+1", "starting_structures": "8, of which 8 gave electrons to the conduction band", "no_form": "r²SCAN found none here, and the hybrids weren't tried."}, {"charge": "0", "starting_structures": "35, of which 7 gave electrons to the conduction band", "trapped_electrons": {"of_the_highest_filled_level": "In with 4 O has 18% (and gains 0.60 e), In with 4 O has 16% (and gains 0.46 e)", "closest_of_those_metals": "In–In at 2.88 Å, against 3.24 in the perfect film"}, "film's_change": {"furthest_move": "In by 1.24 Å", "move_over_0.5_Å": "5 In, 4 Ga and 7 O", "bonds_broken": "9 In–O and 1 Ga–O", "bonds_made": "7 In–O and 3 Ga–O"}, "atoms_within_3.5_Å_xyz": "In 1.45 -1.18 0.39; In -1.18 -1.76 -0.61; In -0.86 2.24 0.80; O -1.48 1.99 -1.17; O 2.75 0.51 -0.36; O 0.97 2.80 -0.58; Ga 2.07 1.69 -1.60; O -2.86 -0.62 -1.26; O 1.23 0.71 -2.85; O 0.35 2.04 2.44; O -2.27 -1.57 1.62; O 0.74 -2.99 1.12; O 2.37 -1.91 -1.50; O 0.54 -0.92 3.28", "trapped_electrons'_Kohn–Sham_level_eV": {"r²SCAN": -0.24, "HSE06": -0.68, "DD-PBE0": -1.35, "HISS": -1.09, "HSE06, relaxed": -0.97}, "formation_energy_eV": {"r²SCAN": 3.86, "HSE06": 3.86, "DD-PBE0": 3.91, "HISS": 4.63, "HSE06, relaxed": 3.86}}], "level_(+2/0)_from_the_conduction_edge_eV": {"r²SCAN": 0.57, "HSE06": 0.48, "DD-PBE0": 0.17, "HISS": 0.25, "HSE06, relaxed": 0.4}, "that_level_with_the_lower_forms_one_hop_away_eV": {"r²SCAN": 0.97, "HSE06": 0.88, "DD-PBE0": 0.57, "HISS": 0.66, "HSE06, relaxed": 0.83}, "stable_charge_at_the_conduction_edge,_before_any_hop": {"r²SCAN": "+2", "HSE06": "+2", "DD-PBE0": "+2", "HISS": "+2", "HSE06, relaxed": "+2"}, "those_methods_agree_on_it": true, "repeats": [{"method": "Exact exchange with RPA correlation in our DFT code, on r²SCAN's orbitals, with a screening cutoff of 200 eV and at the same k-point and structures. The program warns of so coarse a mesh, but in one InGaZnO₄ cell a 2×2×2 one moved a level and two barriers by under 0.01 eV (about 1% of a barrier). The gap and the edge are G₀W₀'s, on r²SCAN, with a 2×2×2 mesh and a screening cutoff of 100 eV, and the images' correction is r²SCAN's.", "cell's_gap_eV": 2.54, "level_(+2/0)_from_the_conduction_edge_eV": 0.15}], "notes": ["At charge +2, the film doesn't go back once the defect is undone, but in r²SCAN stays 0.45 eV over where it began.", "At charge 0, in r²SCAN, the highest filled level lies over the conduction edge or within 0.3 eV of it, so in a larger cell the band may take its electrons.", "At charge 0, r²SCAN's search found a way under 0.2 eV high on which it gives electrons to the conduction band.", "At charge 0, the film doesn't go back once the defect is undone, but in r²SCAN stays 0.45 eV over where it began."], "note_on_the_runs": "A run of rough relaxations has up to four, with the time of all and the steps of the longest.", "run_times": ["rough r²SCAN relaxations of a search, in our DFT code, 32 runs (179 to 180 atoms): 44 to 848 s each on 8 vCPUs (AMD EPYC, Intel Xeon).", "relaxations with a learned potential, and not DFT, 2 runs (179 atoms): 7 to 10 s each on one shared H100.", "rough r²SCAN relaxations of a search, in our DFT code, 22 runs (179 to 180 atoms): 150 to 2,656 s each on 4 vCPUs (AMD EPYC, Intel Xeon).", "r²SCAN relaxation and single point, in our DFT code, 5 runs (179 to 180 atoms): 216 to 548 s each on 8 vCPUs (AMD EPYC, Intel Xeon).", "single points in HSE06, DD-PBE0, HISS, with the search for lower states, in our DFT code, 2 runs (179 atoms): 46 to 62 s each on one H100.", "HSE06 relaxation and single point, in our DFT code, 2 runs (179 atoms): 24 to 25 s each on one H100.", "the molecule O₂ in each method, in our DFT code (2 atoms): 43 s on one H200.", "r²SCAN force constants by finite differences, in our DFT code (180 atoms): 202 s on 8 vCPUs (AMD EPYC).", "single point with r²SCAN, then GW, in our DFT code (180 atoms): 49 s on one H100.", "single point with r²SCAN, then the RPA, in our DFT code, 2 runs (179 atoms): 355 to 373 s each on one H100.", "single points in HSE06, DD-PBE0, HISS, with the search for lower states, in our DFT code (180 atoms): 1,654 s on 16 vCPUs (Intel Xeon).", "HSE06 relaxation and single point, in our DFT code (180 atoms): 451 s on 16 vCPUs (AMD EPYC).", "single points in r²SCAN, HSE06, DD-PBE0, HISS, with the search for lower states, in our DFT code (180 atoms): 11,593 s on 32 vCPUs (Intel Xeon).", "single points in HSE06, with the search for lower states, in our DFT code (180 atoms): 43 s on one H100."]}